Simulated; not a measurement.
{"formula": "Ti3VW", "space_group": "P-1", "property": "relaxed structure and formation energy", "method": {"name": "r²SCAN", "program": "dft", "known_error": "On magnetic metals in our tests, it missed measured formation enthalpies by 0.08 eV per atom and volumes by 2% on average. Its competing phases and elements may have used any of our builds. Put on one zero, their energies agreed within 0.13 meV per atom in nine of ten, but about one magnetic run in fifty ended in another state."}, "notes": ["A learned potential took the relaxation's first steps, and DFT finished it. No distortion of lower symmetry was looked for, except any that an order of spins or orbitals brings, so the crystal may be unstable against one.", "The values with spin–orbit coupling rest on a further run, with no atom moved and the spins started along c. All the others leave it out.", "The hull is built from a list of measured and predicted phases of these elements, in the same method. Most of those were relaxed by a learned potential and then loosely by DFT, which in a few left the potential's cell as it was.", "In our tests the cohesive energies of 22 transition metals missed by 0.4 eV per atom on average, and a compound carries its elements' errors in proportion.", "The states at the Fermi level are averaged over about 0.1 eV.", "A label such as Ti1 counts that element's sites, in the structure's order.", "The formation energy is relative to ω-Ti (lower in r²SCAN than its usual form), bcc V and bcc W.", "Our list of phases has no other structure of this formula, so none was compared.", "r²SCAN can give a metal moments that are too large, or that the real one lacks, and can choose the wrong order."], "structure": {"cell": {"a": 2.826, "b": 6.88, "c": 8.87, "alpha": 108.22, "beta": 90.03, "gamma": 98.69}, "sites": [["Ti", "2i", 0.129, 0.1114, 0.1616], ["Ti", "2i", 0.3729, 0.7015, 0.5468], ["Ti", "2i", 0.3773, 0.6999, 0.0508], ["V", "2i", 0.1758, 0.1093, 0.6486], ["W", "2i", 0.0191, 0.4926, 0.7482]], "relaxed_in": "r²SCAN", "before_relaxation": {"source": "a calculated one from the Alexandria database", "space_group": "P-1", "cell": {"a": 2.807, "b": 6.877, "c": 8.954, "alpha": 109.55, "beta": 90.52, "gamma": 99.05}, "sites": [["Ti", "2i", 0.0978, 0.1087, 0.1567], ["Ti", "2i", 0.3766, 0.7065, 0.5503], ["Ti", "2i", 0.3906, 0.7059, 0.0564], ["V", "2i", 0.1675, 0.1063, 0.6411], ["W", "2i", 0.0244, 0.4894, 0.7469]]}}, "values": {"formation_energy_eV_per_atom": 0.032, "energy_above_hull_meV_per_atom": 65, "cohesive_energy_eV_per_atom": 5.31, "band_gap_eV": 0.0, "states_at_fermi_level_per_eV_per_atom": 1.0, "unenhanced_sommerfeld_coefficient_mJ_per_K2_per_mol_of_atoms": 2.36, "density_g_per_cm3": 7.77, "volume_Å3_per_atom": 16.17, "magnetic_order": "antiferromagnetic", "kind_of_order_is_decided_in_this_method": true, "net_moment_μB_per_formula_unit": 0.0, "formation_energy_with_spin_orbit_eV_per_atom": 0.038, "band_gap_with_spin_orbit_eV": 0.0, "states_at_fermi_level_with_spin_orbit_per_eV_per_atom": 1.01, "dimensions_of_bonding": 3, "is_polar": false, "nearest_neighbours_Å": {"V–W": 2.61, "Ti–V": 2.66, "Ti–W": 2.69}, "neighbours": {"Ti1": "2 V at 2.66 and 3.39 Å, 2 W at 2.69 and 3.24 Å and 9 Ti at 2.77 to 3.15 Å", "Ti2": "4 W (2 at 2.69 to 2.73 and 2 at 3.18 to 3.32 Å), 4 V at 2.69 to 3.21 Å and 6 Ti at 2.77 to 3.10 Å", "Ti3": "4 W (2 at 2.69 to 2.73 and 2 at 3.16 to 3.30 Å), 2 V at 2.78 and 3.12 Å and 8 Ti at 2.81 to 3.15 Å", "V": "2 W at 2.61 and 3.17 Å, 8 Ti at 2.66 to 3.39 Å and 4 V (1 at 2.70, 2 at 2.83 and 1 at 3.31 Å)", "W": "2 V at 2.61 and 3.17 Å, 10 Ti (5 at 2.69 to 2.73 and 5 at 3.16 to 3.32 Å) and 2 W at 2.83 Å"}, "lowest_mixture_of_other_formulas": [{"formula": "Ti", "share_of_atoms": 0.58}, {"formula": "V4W5", "space_group": "C2/m", "share_of_atoms": 0.36, "formation_energy_eV_per_atom": -0.09, "structure_is_from": "OQMD"}, {"formula": "TiV2", "space_group": "I4/mmm", "share_of_atoms": 0.06, "formation_energy_eV_per_atom": -0.016, "structure_is_from": "Alexandria"}], "energy_above_that_mixture_meV_per_atom": 65}, "run_times": {"relaxation_and_ground_state": ["The learned potential PET-OMat, first guess at the structure, which DFT may not use (10 atoms): 10 s on 4 vCPUs (AMD EPYC).", "r²SCAN single point (10 atoms, 60 k-points, spin-polarised): 22 s on 4 vCPUs (AMD EPYC).", "r²SCAN single point, 25 runs: from 8 s (10 atoms, 220 k-points, light settings) to 85 s (20 atoms, 384 k-points, spin-polarised) on 16 vCPUs (AMD EPYC), summing to 13 min.", "r²SCAN relaxation, 3 runs (spin-polarised): from 68 s (10 atoms, 264 k-points, 8 steps) to 78 s (20 atoms, 140 k-points, 7 steps) on 16 vCPUs (AMD EPYC), summing to 3.6 min.", "r²SCAN single point with band energies, 2 runs (20 atoms, 384 k-points, bands at 197 k-points, spin-polarised): 2.0 to 2.1 min each on 16 vCPUs (AMD EPYC).", "r²SCAN single point with density of states (20 atoms, 60 k-points, 480-point k-mesh for the density of states, spin-polarised): 46 s on 16 vCPUs (AMD EPYC).", "r²SCAN+SOC single point with density of states (20 atoms, 60 k-points, 480-point k-mesh for the density of states): 4.5 min on 16 vCPUs (AMD EPYC).", "Together these used 7.0 vCPU-hours."]}}